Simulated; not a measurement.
{"formula": "V10Ge7", "space_group": "P-31m", "property": "electric field gradients and quadrupole couplings", "method": {"name": "r²SCAN", "program": "dft", "known_error": "In our tests on 74 crystals, none a known magnet or with a U, 83 quadrupole couplings lay typically 10% from the measured ones, but small ones can be far off, and in four salts with nearly degenerate d orbitals Fe's Mössbauer splittings were mostly 1.6 to 3 times too large."}, "notes": ["The gradients are for atoms at rest. Vzz is the tensor's principal value of largest size. A coupling is the size of eQVzz/h, for the isotope's tabulated quadrupole moment Q (Stone, IAEA, INDC(NDS)-0833, 2021). A site's number counts its element's sites in the structure's order.", "The remaining notes are on the crystal's structure and ground state.", "r²SCAN can give a metal moments that are too large, or that the real one lacks, and can choose the wrong order."], "caution": "Some of these results are doubtful; see the notes after them.", "values": {"sites": {"V1": {"Vzz_1e21_V_per_m2": -3.25, "asymmetry": 0.0, "Vzz_axis": "along c (towards a neighbouring V)", "isotope": "51V", "quadrupole_coupling_size_MHz": 4.09, "highest_NQR_line_MHz": 0.877}, "V2": {"Vzz_1e21_V_per_m2": -2.47, "asymmetry": 0.24, "Vzz_axis": "towards a neighbouring V", "isotope": "51V", "quadrupole_coupling_size_MHz": 3.11, "highest_NQR_line_MHz": 0.662}, "V3": {"Vzz_1e21_V_per_m2": 1.29, "asymmetry": 0.02, "isotope": "51V", "quadrupole_coupling_size_MHz": 1.63, "highest_NQR_line_MHz": 0.349}, "Ge1": {"Vzz_1e21_V_per_m2": -4.37, "asymmetry": 0.74, "isotope": "73Ge", "quadrupole_coupling_size_MHz": 20.7, "highest_NQR_line_MHz": 3.29}, "Ge2": {"Vzz_1e21_V_per_m2": 8.01, "asymmetry": 0.54, "isotope": "73Ge", "quadrupole_coupling_size_MHz": 38.0, "highest_NQR_line_MHz": 6.18}}}, "structure": {"cell": {"a": 7.399, "c": 5.048}, "sites": [["V", "2c", "1/3", "2/3", 0], ["V", "2d", "1/3", "2/3", 0.5], ["V", "6k", 0.2658, 0, 0.2707], ["Ge", "1a", 0, 0, 0], ["Ge", "6k", 0.3893, 0, 0.7539]], "relaxed_in": "r²SCAN", "starting_structure": "a guess, made by putting other elements into another crystal's structure, and relaxing or resizing it with learned potentials"}, "ground_state": {"method": "r²SCAN", "program": "dft", "energy_above_hull_meV_per_atom": 27, "magnetic_order": "ferrimagnetic", "kind_of_order_is_decided_in_this_method": false}, "notes_on_the_results": {"notes": ["By Löwdin's projections, V1's d orbitals hold 4.05 electrons, and dxy + dx²−y² − (dxz + dyz)/2 − dz² is −0.10, with z along the axis of Vzz; V2's d orbitals hold 4.02 electrons, and dxy + dx²−y² − (dxz + dyz)/2 − dz² is −0.08, with z along the axis of Vzz; V3's d orbitals hold 4.04 electrons, and dxy + dx²−y² − (dxz + dyz)/2 − dz² is +0.06, with z along the axis of Vzz. These counts move charge from anions to cations, so they compare only between sites with like neighbours, and to about 0.03 electron. A positive imbalance makes Vzz more positive, but uneven p orbitals, which aren't counted, often outweigh it.", "At Ge1 and Ge2, a coarser mesh of k-points may change the gradient by up to a quarter, or by 0.04 × 10²¹ V/m² where it is small.", "The gradients are those of the magnetic state, whose order, uneven filling of the orbitals or slight distortion can give a site a gradient or an asymmetry that the structure's symmetry forbids. Where it makes a site's atoms differ, the largest is given. Vzz runs from +7.26 to +8.01 at Ge2. An NQR line leaves out the hyperfine field of that order, which would split it.", "The remaining notes are on the crystal's structure and ground state.", "The magnetic order is undecided, since the lowest states are too close to rank with confidence.", "In its magnetic order, a distortion strains the crystal by up to 0.5% and shifts atoms by up to 0.01 Å, which is averaged out in the structure that is given."]}, "run_times": {"this_property": ["r²SCAN single point with electric field gradients, 2 runs (17 atoms, spin-polarised): 1.9 min (384 k-points) and 3.7 min (750 k-points) on 16 vCPUs (AMD EPYC).", "r²SCAN single point (17 atoms, 490 k-points, spin-polarised): 2.6 min on 16 vCPUs (AMD EPYC).", "Together these used 2.2 vCPU-hours."]}}